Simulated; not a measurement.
{"formula": "Zr4InAsN2", "space_group": "P-6m2", "property": "relaxed structure and formation energy", "method": {"name": "r²SCAN", "program": "dft", "known_error": "On compounds other than oxides and halides in our tests, it missed measured formation enthalpies by 0.06 eV per atom and volumes by 1.6% on average. Its competing phases and elements may have used any of our builds. Put on one zero, their energies agreed within 0.13 meV per atom in nine of ten, but about one magnetic run in fifty ended in another state."}, "notes": ["A learned potential took the relaxation's first steps, and DFT finished it. No distortion of lower symmetry was looked for, except any that an order of spins or orbitals brings, so the crystal may be unstable against one.", "The hull is built from a list of measured and predicted phases of these elements, in the same method. Most of those were relaxed by a learned potential and then loosely by DFT, which in a few left the potential's cell as it was.", "In our tests the cohesive energies of 22 transition metals missed by 0.4 eV per atom on average, and a compound carries its elements' errors in proportion.", "The states at the Fermi level are averaged over about 0.1 eV.", "A label such as Zr1 counts that element's sites, in the structure's order.", "Our list of phases has no other structure of this formula, so none was compared."], "structure": {"cell": {"a": 3.377, "c": 13.547}, "sites": [["Zr", "2g", 0, 0, 0.3608], ["Zr", "2h", "1/3", "2/3", 0.1808], ["In", "1a", 0, 0, 0], ["As", "1d", "1/3", "2/3", 0.5], ["N", "2i", "2/3", "1/3", 0.2684]], "relaxed_in": "r²SCAN", "before_relaxation": {"source": "a calculated one from the Open Quantum Materials Database", "space_group": "P-6m2", "cell": {"a": 3.377, "c": 13.626}, "sites": [["Zr", "2g", 0, 0, 0.3596], ["Zr", "2h", "1/3", "2/3", 0.1791], ["In", "1a", 0, 0, 0], ["As", "1d", "1/3", "2/3", 0.5], ["N", "2i", "2/3", "1/3", 0.2661]]}}, "values": {"formation_energy_eV_per_atom": -1.366, "energy_above_hull_meV_per_atom": 68, "cohesive_energy_eV_per_atom": 6.07, "band_gap_eV": 0.0, "states_at_fermi_level_per_eV_per_atom": 0.37, "unenhanced_sommerfeld_coefficient_mJ_per_K2_per_mol_of_atoms": 0.86, "density_g_per_cm3": 7.23, "volume_Å3_per_atom": 16.72, "magnetic_order": "none", "dimensions_of_bonding": 3, "is_polar": false, "nearest_neighbours_Å": {"Zr–N": 2.28, "Zr–As": 2.71, "Zr–In": 3.13}, "neighbours": {"Zr1": "3 N at 2.32 Å, 3 As at 2.71 Å and 10 Zr (3 at 3.12, 6 at 3.38 and 1 at 3.77 Å) [ZrN₃As₃ octahedron, angles 77 to 94°]", "Zr2": "3 N at 2.28 Å, 9 Zr (3 at 3.12 and 6 at 3.38 Å) and 3 In at 3.13 Å", "In": "6 Zr at 3.13 Å and 6 In at 3.38 Å [anticuboctahedron]", "As": "6 Zr at 2.71 Å", "N": "6 Zr (3 at 2.28 and 3 at 2.32 Å)"}, "lowest_mixture_of_other_formulas": [{"formula": "InZr4N3", "space_group": "P6_3/mmc", "share_of_atoms": 0.5, "formation_energy_eV_per_atom": -1.591, "structure_is_from": "OQMD"}, {"formula": "ZrAs", "space_group": "P6_3/mmc", "share_of_atoms": 0.25, "formation_energy_eV_per_atom": -1.332, "structure_is_from": "the Materials Project"}, {"formula": "Zr2InN", "space_group": "P6_3/mmc", "share_of_atoms": 0.25, "formation_energy_eV_per_atom": -1.223, "structure_is_from": "the Materials Project"}], "energy_above_that_mixture_meV_per_atom": 68}, "notes_on_the_results": {"notes": ["Through its 3 As and 3 N, Zr1 shares a face with 1 Zr, edges with 9 Zr, and corners with 9 Zr (Zr–N/As–Zr 138 to 179°). Through its 3 N, Zr2 shares edges with 3 Zr, and corners with 9 Zr (Zr–N–Zr 95 to 179°). That count leaves out In.", "The formation energy is relative to ω-Zr (lower in r²SCAN than its usual form), tetragonal In, black As (not its usual form) and N₂ molecules.", "No lower state came from starting with parallel spins."]}, "run_times": {"relaxation_and_ground_state": ["The learned potential PET-MAD, first guess at the structure, which DFT may not use (8 atoms): 10 s on 4 vCPUs (AMD EPYC).", "r²SCAN single point, 5 runs (8 atoms): from 8 s (363 k-points, light settings) to 17 s (900 k-points) on 4 vCPUs (AMD EPYC), summing to 63 s.", "r²SCAN relaxation (8 atoms, 363 k-points, 5 steps): 15 s on 4 vCPUs (AMD EPYC).", "r²SCAN single point with band energies (8 atoms, 432 k-points, bands at 144 k-points): 27 s on 4 vCPUs (AMD EPYC).", "Together these used 7.7 vCPU-minutes."]}}